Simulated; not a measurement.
{"formula": "CrOCl", "space_group": "Pmmn", "property": "the elastic constants, and the bulk, shear and Young's moduli", "method": {"name": "small strains, starting from the crystal as relaxed in vdW-DF-cx", "program": "VASP 6.6.1", "run_in": "vdW-DF-cx", "as_run": ["VASP strained the relaxed crystal, in vdW-DF-cx."], "by_quantity": ["bulk modulus: vdW-DF-cx, Hill's mean"], "in_general": "The cell is strained slightly along each independent direction, its atoms are relaxed, and the elastic constants are read from the stresses, in the ground state's own method and magnetic order. The moduli are Hill's means for a dense polycrystal at 0 K. They say how a perfect crystal gives at first, and nothing of when it yields or breaks. Our DFT code, VASP or ABINIT gives the forces and stresses, and our own scripts fit the constants to them. Outside our DFT code they also relax the atoms, and they correct VASP's stress for its cutoff."}, "notes": ["VASP strained the relaxed crystal, in vdW-DF-cx."], "caution": "Some of these results are doubtful; see the notes after them.", "values": {"bulk_modulus_in_GPa": 35, "shear_modulus_in_GPa": 26, "Young's_modulus_in_GPa": 62}, "structure": {"origin_choice": 2, "cell": {"a": 3.147, "b": 3.851, "c": 7.857}, "sites": [["Cr", "2a", 0.25, 0.25, 0.1069], ["O", "2b", 0.25, 0.75, 0.0554], ["Cl", "2b", 0.25, 0.75, 0.678]], "relaxed_in": "vdW-DF-cx", "starting_structure": "a calculated one from the Materials Project"}, "notes_on_the_results": {"notes": ["Elastic constants in GPa (atoms relaxed under strains of about 1%, x along a and y in the plane of a and b, averaged over magnetic domains): C₁₁ = 139, C₁₂ = 23.2, C₁₃ = 8.4, C₂₂ = 246, C₂₃ = 7.1, C₃₃ = 18.5, C₄₄ = 9.3, C₅₅ = 9.6, C₆₆ = 41.8.", "A polycrystal, by Hill's mean: bulk modulus 35.5 GPa, shear modulus 25.8 GPa, Young's modulus 62.2 GPa, Poisson's ratio 0.21. The crystal is so anisotropic that the mean is only a rough guide, since Reuss's and Voigt's bounds put the bulk modulus between 17.4 and 53.5 GPa and the shear modulus between 15.0 and 36.5 GPa."]}, "run_times": {"this_calculation": ["The learned potential PET-OMat, finite-difference Hessian to precondition DFT's relaxation, 9 runs (12 atoms): 9 to 11 s each on 4 vCPUs (AMD EPYC), summing to 84 s.", "VASP, vdW-DF-cx relaxation in a fixed cell for the elastic constants, 9 runs (12 atoms, 96 k-points, spin-polarised): from 4.1 min (1 step) to 15 min (4 steps) on 16 vCPUs, summing to 88 min.", "Together these used 24 vCPU-hours."]}}